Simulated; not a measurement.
{"formula": "AgPuTeSe", "space_group": "C2/m", "property": "refractive index and optical absorption", "method": {"name": "r²SCAN+rVV10 by independent particles, moved to HSE06's gap, without excitons, local fields, phonons or spin–orbit coupling", "program": "dft", "known_error": "We have no test on magnets, and in our tests on 54 other crystals with direct gaps over 1.2 eV, it missed the refractive index measured below the gap by 3% on average."}, "notes": ["Spin–orbit coupling, which is left out, splits a partly filled f shell, and may change the gap and this spectrum markedly.", "The onsets share the error of HSE06's gap. We have no test on such magnets, and in our tests on four magnetic dioxides of actinides HSE06 missed the measured gap by 0.3 eV on average.", "The remaining notes are on the crystal's structure and ground state.", "A partly filled 5f shell has several states in r²SCAN, and a calculation can end in one that is up to 0.1 eV per atom above the lowest, with another gap and another ranking of the magnetic orders. An order of the 5f electrons can distort a crystal far more here than it really does: in our tests it strained a cubic one by 3.5%.", "r²SCAN puts the filled 5f levels of plutonium too high and the empty ones too low, so the real gap may be much wider than r²SCAN's.", "r²SCAN+rVV10 can choose the wrong magnetic order, or give one to a crystal that really has none."], "caution": "Some of these results are doubtful; see the notes after them.", "structure": {"cell": {"a": 8.036, "b": 4.737, "c": 11.727, "beta": 99.95}, "sites": [["Ag", "4i", 0.2386, 0, 0.0783], ["Pu", "4i", 0.3774, 0, 0.6694], ["Te", "4i", 0.0841, 0, 0.8369], ["Se", "4i", 0.3061, 0, 0.41]], "relaxed_in": "r²SCAN+rVV10", "starting_structure": "a calculated one from the Alexandria database"}, "values": {"refractive_index_at_long_wavelengths": 2.86, "electronic_permittivity": 8.21, "refractive_index_at_589_nm": 3.32, "refractive_index_at_589_nm_by_polarisation": {"along a": 3.18, "perpendicular to the ab plane": 3.24, "along b": 3.52}, "birefringence_at_long_wavelengths": 0.111, "birefringence_at_589_nm": 0.338, "abbe_number": null, "onset_of_direct_absorption_at_1_per_μm_eV": 2.02, "onset_above_band_gap_eV": 0.35, "onset_of_direct_absorption_at_10_per_μm_eV": 2.62, "direct_absorption_at_589_nm_per_μm": 6.6, "efficiency_of_an_ideal_solar_cell_0.5_μm_thick_by_direct_absorption_percent": 17.9}, "ground_state": {"method": "r²SCAN+rVV10", "program": "dft", "energy_above_hull_meV_per_atom": 54, "magnetic_order": "antiferromagnetic", "kind_of_order_is_decided_in_this_method": false}, "notes_on_the_results": {"notes": ["Every transition is moved up by 1.44 eV, which makes the least direct gap 1.94 eV, as in HSE06. The band gap in HSE06 is 1.68 eV, and without phonons nothing is absorbed between the two.", "The transition across r²SCAN+rVV10's least direct gap is forbidden or nearly so: its Kane energy 2|p|²/m is under 0.01 eV. The first transition at that point whose mean Kane energy is 1 eV or more lies 1.97 eV higher.", "The polarisations' onsets lie close together: their spread, from where one reaches 1 per μm to where all do, is 0.05 eV.", "Up to 9 eV, the mean ε₂, smoothed by 0.1 eV, has a peak of 11 at 5.0 eV.", "Light of 589 nm lies above the direct gap, so the index there is the real part of a complex one, which we haven't tested and which can change fast with the wavelength. The mean index rises by 0.0957 from 656 to 486 nm, for an Abbe number of 24.1, which doesn't count, since the crystal absorbs at or near those wavelengths.", "Sunlight (AM1.5G) offers 23.2 mA/cm² above the band gap of 1.68 eV, of which a film 500 nm thick on a mirror, with no reflection at its front, absorbs 14.2 by direct transitions. With only the radiative loss of a perfect absorber with that gap, a film's efficiency would be 17.9%. That is as uncertain as the absorption near the edge.", "The shift exceeds the gap that it corrects, so the strength of the absorption near the edge is uncertain. Where that absorption is strong, the index is uncertain too, even at long wavelengths. In a magnet one shift for all transitions is crude, and those within an ion's own shell, which colour many such crystals, are missing. With Pu, spin–orbit coupling could lower the edge by anything from almost nothing to about 1.2 eV, and no value from this spectrum is corrected for that. If p, d or f levels of Pu and Te form a band edge, spin–orbit coupling mixes them, which can brighten a weak or forbidden transition, though not one that parity forbids. r²SCAN+rVV10 misplaces the f levels of Pu, so the transitions from or to them are unreliable.", "The remaining notes are on the crystal's structure and ground state.", "The crystal's relaxation began in space group R-3m with 8 atoms in the primitive cell, and didn't keep that symmetry.", "The ground state's moments on plutonium are the spins alone, without the orbital moments that spin–orbit coupling brings. The real moments on plutonium, and their order, may be quite different, or they may vanish.", "The magnetic order is undecided, since the lowest states are too close to rank with confidence.", "The ground state's band edges weren't searched for again with spin–orbit coupling, so its gap with that may be too wide."]}, "run_times": {"this_property": ["HSE06 single point with band energies, 2 runs (16 atoms, 21 k-points, bands at 6 k-points, spin-polarised): 18 to 25 min each on 16 vCPUs.", "PBEsol+U single point, with its SCF unconverged (16 atoms, 12 k-points, spin-polarised): 91 s on 4 vCPUs (Intel Xeon).", "PBEsol+U single point, 2 runs (16 atoms, 12 k-points, spin-polarised): 11 s to 16 min each on 4 vCPUs.", "PBEsol+U search for the lowest filling of the orbitals (16 atoms, 12 k-points, spin-polarised, light settings): 6.5 min on 4 vCPUs (Intel Xeon).", "r²SCAN+rVV10 single point with independent-particle optics, 2 runs (16 atoms, 96 k-points, spin-polarised): 2.0 min (1 k-point for the optics, 69 empty bands) and 21 min (127 empty bands, k·p interpolation between the k-points) on 16 vCPUs.", "Together these used 19 vCPU-hours."]}}